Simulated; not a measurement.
{"material": "amorphous SiO₂/largely crystalline HfO₂ with an oxide layer of 50% Sc and 50% V", "family": "dipole layers between amorphous silica and largely crystalline hafnia", "design": {"dopant": "Sc", "codopant": "V", "share": 50}, "added_cations_1e14_per_cm2": {"Sc": 3.63, "V": 3.63}, "method": "Learned potentials made this structure. NEP89 quenched the two films, and PET-MAD relaxed them, and then, with every mass set to 25 u, melted the middle of the stack at 5000 K, held it at 3200 K for 4.5 ps, cooled it to 1400 K in 9 ps and then to 100 K, and relaxed it. r²SCAN at 500 eV (PAW, Γ point, dipole correction) then relaxed it for up to 12 steps, towards 0.12 eV/Å. Atoms tagged 0 stayed where the potentials put them, and those tagged 2 moved as one body. The undoped stacks' and crystalline oxides' values were calculated beforehand in the DFT code, with the same PAW files. A threshold shift is the vacuum step of a blank, which is the same stack with a layer of HfO₂, less this stack's.", "check_against_measurements": "This method missed its check: for six elements, differences between mean shifts were 0.32 V off, where 0.25 was allowed and predicting no change gives 0.44. That supports a large change's direction, and not its size. The other quantities are unchecked. Measured with Sc alone, in other stacks: −0.05 V for a whole film of its oxide, with fixed charge taken out (Adachi et al., ECS Transactions 11(4), 157, 2007). No measured shift was compared for V.", "limits": "There is no silicon channel, gate metal or fixed charge, and the layer was put at the interface by hand. The potentials have no explicit long-range electrostatics. PET-MAD's energies favour large dipoles more than r²SCAN's do, so it probably exaggerates differences between layers. The slab's free faces can set its gap. The melt's height is fixed by an assumed volume for each oxide, which the added thickness mostly repeats.", "note": "This is one small glass. Its step scatters from glass to glass by 0.6 to 1.2 V, depending on the layer, so only the mean of many is a prediction. A state's shares are as the DFT code divides it among the atoms, and another division would give other shares.", "zero_of_the_shifts": "The blank only adds HfO₂ to HfO₂, which should shift nothing, yet its vacuum step lies 0.26 ± 0.05 V from that of the stack with no layer, for an unknown cause. So the zero of these shifts is unsure by about that much, and those from the blank were mostly more negative than the measured ones. This layer's mean shift is negative from the blank and positive from the stack with no layer, so the calculation doesn't show which way it moves a threshold.", "threshold_shift_of_all_cells_V": {"mean": -0.174, "standard_error": 0.071, "cells": 126, "mean_from_the_stack_with_no_layer": 0.092}, "r2SCAN": {"vacuum_step_hafnia_less_silica_eV": -0.935, "slab_gap_eV": 2.102, "highest_filled_state_shares": {"O": 0.94, "Si": 0.0, "Hf": 0.04, "V": 0.01, "Sc": 0.0}, "lowest_empty_state_shares": {"O": 0.24, "Si": 0.0, "Hf": 0.02, "V": 0.72, "Sc": 0.02}, "threshold_shift_V": -0.342, "largest_force_left_eV_per_angstrom": 0.104, "dopants": {"Sc": {"effective_coordination_number": 4.44, "oxygen_bond_angstrom": 2.051, "share_of_its_oxygens_on_Si": 0.13, "share_of_its_oxygens_on_Hf": 0.67}, "V": {"effective_coordination_number": 4.04, "oxygen_bond_angstrom": 1.749, "share_of_its_oxygens_on_Si": 0.12, "share_of_its_oxygens_on_Hf": 0.65}}, "Si_O_Si_bridges": 45, "oxygens_on_one_Si": 6, "O_O_bonds": 0}, "structure_from_the_learned_potentials": {"cell_angstrom": [10.5, 10.5, 29.0], "elements": "O O O O O O Si O Si Si Si O O O O O Si Si Si O O O O O O Si Si Si O O O Si O O O O Si O O O O Si O O O O Si Si O O Si Si O O Si O O O O O Si Si Si Si O O O Si O O O Si O O Hf O O Hf Hf Hf O O O Hf O O O O Hf O O O Hf O O Hf O O O O Hf O Hf O O Hf O O O O O O Hf Hf Hf O Hf Hf O O O Hf Hf O Hf O O O Hf O Hf O O O O O O O O Hf Hf O O Hf O V Sc Sc O O O O O Sc O O O O V O V O O V O Sc O O", "tags": "010001100100101110101101100111011110100001101111011100001100000110101010222211121121122122122121222111221222211122111111122211121211212121222211111111111111111111111111", "positions_angstrom": [[2.609, 7.785, 8.093], [9.273, 6.069, 11.365], [5.663, 5.964, 8.31], [4.306, 8.141, 6.144], [8.296, 1.01, 5.981], [8.227, 0.421, 12.528], [10.088, 4.709, 11.603], [8.242, 5.737, 7.305], [5.286, 4.387, 8.243], [7.723, 6.389, 11.147], [10.488, 8.053, 6.258], [6.395, 3.799, 7.234], [3.543, 3.104, 14.206], [2.153, 3.563, 5.524], [5.407, 3.618, 9.644], [1.121, 9.719, 9.428], [1.971, 5.808, 10.752], [8.825, 5.439, 5.818], [1.264, 8.158, 8.931], [3.838, 4.085, 7.581], [4.852, 0.23, 10.447], [3.321, 6.326, 11.451], [0.274, 1.742, 5.814], [6.927, 4.977, 11.268], [3.424, 8.9, 12.062], [6.728, 1.001, 6.311], [0.624, 3.317, 6.059], [4.495, 10.145, 11.946], [7.608, 6.976, 9.636], [9.733, 0.753, 10.609], [6.477, 1.127, 7.939], [5.87, 0.119, 9.143], [1.097, 5.176, 11.957], [7.285, 10.359, 9.963], [5.219, 3.223, 12.168], [6.797, 8.0, 7.328], [0.919, 3.524, 9.196], [1.538, 8.068, 5.74], [9.853, 0.628, 8.009], [2.889, 5.972, 6.069], [6.051, 10.086, 5.887], [3.476, 7.368, 12.701], [1.243, 1.923, 9.389], [4.785, 4.361, 5.164], [3.953, 0.946, 12.741], [2.08, 4.602, 9.647], [4.69, 2.27, 13.354], [0.266, 0.612, 9.342], [9.567, 6.902, 5.52], [10.157, 3.857, 10.194], [8.108, 0.848, 10.981], [6.227, 8.087, 13.323], [9.976, 4.324, 5.489], [4.895, 9.647, 8.209], [7.15, 6.618, 8.122], [6.222, 2.207, 5.327], [8.95, 10.178, 18.499], [1.221, 7.128, 10.164], [7.487, 4.775, 5.055], [0.604, 3.731, 7.613], [3.409, 4.463, 6.047], [5.507, 8.925, 6.89], [6.265, 3.812, 5.614], [6.283, 3.521, 11.001], [2.497, 7.016, 13.982], [0.049, 7.833, 7.91], [9.536, 3.925, 12.876], [2.859, 7.511, 6.509], [7.322, 7.451, 12.304], [9.984, 9.557, 5.909], [7.406, 2.336, 10.869], [9.77, 0.587, 6.402], [8.902, 3.506, 21.931], [1.909, 8.756, 21.938], [7.153, 10.17, 22.416], [3.653, 1.11, 23.945], [0.271, 4.62, 20.231], [3.441, 0.943, 18.508], [2.074, 3.724, 19.709], [5.404, 2.257, 23.519], [2.642, 4.758, 17.932], [8.892, 5.042, 18.113], [3.658, 8.802, 23.896], [0.239, 0.7, 18.674], [5.976, 7.006, 18.873], [1.906, 6.035, 22.128], [7.155, 6.361, 23.94], [0.134, 7.528, 19.079], [7.154, 4.92, 22.414], [1.905, 3.507, 21.933], [0.719, 9.088, 13.764], [5.407, 3.504, 21.932], [3.654, 10.169, 22.419], [8.266, 8.033, 17.325], [8.904, 8.754, 21.934], [6.239, 7.72, 16.803], [0.156, 6.361, 23.942], [5.403, 0.783, 22.13], [7.155, 1.112, 23.94], [6.977, 1.598, 20.315], [9.707, 3.766, 14.817], [10.451, 8.544, 16.26], [8.903, 2.258, 23.516], [3.656, 3.552, 23.89], [1.722, 2.104, 18.544], [1.907, 7.506, 23.52], [1.905, 0.784, 22.13], [0.154, 1.112, 23.943], [3.656, 6.359, 23.941], [9.95, 2.047, 19.792], [9.626, 5.632, 15.5], [3.73, 4.826, 20.303], [0.154, 10.171, 22.418], [3.655, 4.92, 22.414], [9.91, 6.716, 17.099], [1.4, 6.731, 16.393], [5.707, 3.02, 19.837], [4.349, 5.774, 18.576], [7.122, 4.517, 20.375], [1.912, 9.948, 18.378], [5.596, 9.428, 17.99], [5.405, 7.507, 23.516], [1.905, 2.257, 23.518], [0.154, 8.802, 23.894], [5.239, 8.61, 19.822], [3.46, 7.45, 19.523], [3.694, 2.334, 19.961], [8.904, 0.781, 22.128], [1.786, 8.531, 19.762], [5.403, 8.755, 21.931], [7.024, 0.55, 18.575], [7.093, 9.505, 20.154], [5.405, 6.032, 22.126], [10.285, 0.598, 16.661], [7.152, 8.803, 23.89], [1.217, 3.657, 15.506], [7.155, 3.554, 23.892], [5.316, 1.551, 18.229], [0.152, 3.554, 23.889], [0.154, 4.922, 22.415], [8.905, 7.507, 23.519], [8.905, 6.034, 22.128], [0.186, 9.856, 20.326], [8.922, 3.699, 19.804], [7.698, 2.795, 18.32], [2.26, 2.265, 15.115], [7.498, 0.888, 14.55], [2.731, 5.499, 15.969], [8.919, 9.783, 14.736], [5.818, 9.563, 12.72], [6.932, 5.827, 16.56], [4.35, 6.577, 16.683], [5.872, 1.859, 14.317], [9.015, 8.672, 19.815], [4.96, 7.087, 13.249], [9.28, 1.811, 14.474], [7.524, 0.255, 16.525], [7.893, 3.533, 15.838], [9.152, 9.829, 16.433], [3.717, 10.015, 20.179], [7.403, 4.336, 17.247], [2.615, 9.235, 15.601], [1.407, 1.299, 14.082], [1.486, 8.279, 15.054], [2.976, 1.476, 16.41], [10.163, 0.299, 13.434], [5.649, 4.263, 18.112], [6.544, 8.266, 14.896]]}, "structure_after_r2SCAN": {"cell_angstrom": [10.5, 10.5, 29.0], "elements": "O O O O O O Si O Si Si Si O O O O O Si Si Si O O O O O O Si Si Si O O O Si O O O O Si O O O O Si O O O O Si Si O O Si Si O O Si O O O O O Si Si Si Si O O O Si O O O Si O O Hf O O Hf Hf Hf O O O Hf O O O O Hf O O O Hf O O Hf O O O O Hf O Hf O O Hf O O O O O O Hf Hf Hf O Hf Hf O O O Hf Hf O Hf O O O Hf O Hf O O O O O O O O Hf Hf O O Hf O V Sc Sc O O O O O Sc O O O O V O V O O V O Sc O O", "tags": "010001100100101110101101100111011110100001101111011100001100000110101010222211121121122122122121222111221222211122111111122211121211212121222211111111111111111111111111", "positions_angstrom": [[2.609, 7.785, 8.093], [9.353, 6.058, 11.313], [5.663, 5.964, 8.31], [4.306, 8.141, 6.144], [8.296, 1.01, 5.981], [8.182, 0.392, 12.423], [10.13, 4.674, 11.518], [8.242, 5.737, 7.305], [5.286, 4.387, 8.243], [7.806, 6.375, 11.091], [10.488, 8.053, 6.258], [6.395, 3.799, 7.234], [3.561, 3.124, 14.098], [2.153, 3.563, 5.524], [5.404, 3.626, 9.643], [1.136, 9.702, 9.417], [2.001, 5.768, 10.687], [8.825, 5.439, 5.818], [1.264, 8.14, 8.931], [3.838, 4.085, 7.581], [4.855, 0.313, 10.39], [3.396, 6.293, 11.27], [0.274, 1.742, 5.814], [7.013, 4.964, 11.199], [3.456, 8.893, 11.912], [6.728, 1.001, 6.311], [0.624, 3.317, 6.059], [4.499, 10.166, 11.859], [7.66, 6.983, 9.6], [9.753, 0.726, 10.584], [6.477, 1.127, 7.939], [5.872, 0.125, 9.118], [1.148, 5.108, 11.896], [7.29, 10.316, 9.904], [5.355, 3.202, 12.173], [6.797, 8.0, 7.328], [0.956, 3.492, 9.166], [1.538, 8.068, 5.74], [9.853, 0.628, 8.009], [2.889, 5.972, 6.069], [6.051, 10.086, 5.887], [3.55, 7.346, 12.507], [1.281, 1.893, 9.36], [4.785, 4.361, 5.164], [3.974, 0.954, 12.675], [2.12, 4.56, 9.594], [4.738, 2.253, 13.319], [0.291, 0.594, 9.323], [9.567, 6.902, 5.52], [10.179, 3.842, 10.11], [8.11, 0.832, 10.893], [6.278, 8.103, 13.152], [9.976, 4.324, 5.489], [4.895, 9.647, 8.209], [7.15, 6.618, 8.122], [6.222, 2.207, 5.327], [9.036, 9.98, 18.206], [1.218, 7.09, 10.143], [7.487, 4.775, 5.055], [0.604, 3.731, 7.613], [3.409, 4.463, 6.047], [5.507, 8.925, 6.89], [6.265, 3.812, 5.614], [6.345, 3.515, 10.955], [2.567, 6.926, 13.745], [0.049, 7.833, 7.91], [9.523, 3.804, 12.694], [2.859, 7.511, 6.509], [7.421, 7.476, 12.201], [9.984, 9.557, 5.909], [7.445, 2.324, 10.738], [9.77, 0.587, 6.402], [8.994, 3.269, 21.606], [2.001, 8.52, 21.612], [7.245, 9.934, 22.091], [3.745, 0.874, 23.62], [0.355, 4.389, 19.901], [3.531, 0.746, 18.2], [2.166, 3.522, 19.373], [5.496, 2.021, 23.194], [2.735, 4.571, 17.604], [8.976, 4.847, 17.787], [3.75, 8.565, 23.571], [0.332, 0.486, 18.361], [6.054, 6.816, 18.595], [1.998, 5.798, 21.803], [7.247, 6.124, 23.615], [0.213, 7.336, 18.766], [7.246, 4.684, 22.089], [1.997, 3.27, 21.608], [0.723, 8.953, 13.502], [5.5, 3.267, 21.607], [3.746, 9.933, 22.094], [8.341, 7.87, 17.061], [8.996, 8.518, 21.609], [6.299, 7.573, 16.554], [0.248, 6.124, 23.617], [5.495, 0.546, 21.805], [7.247, 0.875, 23.615], [7.083, 1.48, 20.018], [9.731, 3.642, 14.619], [10.494, 8.37, 15.972], [8.996, 2.021, 23.19], [3.748, 3.316, 23.565], [1.794, 1.894, 18.25], [1.999, 7.269, 23.195], [1.997, 0.548, 21.804], [0.246, 0.876, 23.618], [3.748, 6.122, 23.616], [9.989, 1.816, 19.444], [9.664, 5.533, 15.174], [3.848, 4.599, 19.97], [0.247, 9.935, 22.093], [3.747, 4.684, 22.089], [9.98, 6.544, 16.809], [1.459, 6.559, 16.095], [5.764, 2.85, 19.519], [4.419, 5.598, 18.268], [7.207, 4.339, 20.039], [2.011, 9.742, 18.057], [5.658, 9.257, 17.714], [5.497, 7.27, 23.191], [1.997, 2.021, 23.193], [0.246, 8.566, 23.568], [5.314, 8.42, 19.524], [3.54, 7.251, 19.211], [3.765, 2.13, 19.645], [8.996, 0.545, 21.803], [1.878, 8.341, 19.445], [5.495, 8.518, 21.606], [7.118, 0.392, 18.312], [7.175, 9.34, 19.864], [5.497, 5.796, 21.8], [10.36, 0.398, 16.357], [7.244, 8.567, 23.565], [1.201, 3.476, 15.339], [7.247, 3.318, 23.567], [5.406, 1.366, 17.948], [0.244, 3.317, 23.564], [0.246, 4.685, 22.09], [8.997, 7.27, 23.194], [8.998, 5.797, 21.803], [0.277, 9.642, 20.004], [8.994, 3.479, 19.484], [7.776, 2.628, 17.979], [2.269, 2.141, 14.888], [7.541, 0.849, 14.406], [2.824, 5.352, 15.658], [8.925, 9.659, 14.488], [5.839, 9.566, 12.568], [7.02, 5.697, 16.279], [4.432, 6.422, 16.376], [5.853, 1.768, 14.318], [9.092, 8.46, 19.5], [5.04, 7.079, 13.031], [9.363, 1.686, 14.305], [7.595, 0.118, 16.298], [7.873, 3.396, 15.505], [9.201, 9.649, 16.171], [3.781, 9.802, 19.878], [7.449, 4.178, 16.945], [2.614, 9.141, 15.318], [1.448, 1.219, 13.782], [1.507, 8.15, 14.788], [3.026, 1.304, 16.124], [10.184, 0.201, 13.218], [5.723, 4.09, 17.78], [6.586, 8.26, 14.713]]}, "run_times": ["melt and quench of 2 cells with the learned potential PET-MAD, 64 runs (168 atoms): 1,994 to 5,073 s each on 4 vCPUs (AMD EPYC, Intel Xeon).", "r²SCAN relaxation, 128 runs (168 atoms): 128 to 999 s each on 16 vCPUs (AMD EPYC, Intel Xeon).", "HSE06 single point, 4 runs (168 atoms): 721 to 1,553 s each on 16 vCPUs (AMD EPYC, Intel Xeon)."]}